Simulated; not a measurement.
{"series": "Responses to fields and strains: Fluorite oxides with 2 Ti on cation sites, in a cell of 32 formula units, as a (001) film at +1% strain", "what_changes": "the host", "about": "These values are gathered from the members' own records, and the series may have further members that aren't given here. A pair of members is compared in the methods that have both. The methods disagree on it if two put it in opposite orders, each by more than any stated margin, and it's otherwise too close to tell if one is within that margin. Signs are counted likewise. A percentage is null where the mean size is within the margin. Agreement between methods doesn't show that they're right.", "quantities": [{"quantity": "the polar phase's static permittivity normal to the film", "methods_and_checks": ["DFT, for one domain at 0 K, from structures that the learned potential PET-MAD proposed. Each functional has its own relaxations. Against measurements, the static permittivity of stress-free cells in r²SCAN+rVV10 had errors of −31 to +145% (8 values) in HfO2 and its alloys and −11 to +27% (6 values) in ZrO2 and its alloys."], "members": [{"member": "Hf0.5Zr0.5O2", "r²SCAN+rVV10": 27.9, "r²SCAN": 28.8, "PBEsol": 28.8, "LDA": 26.2}, {"member": "HfO2", "r²SCAN+rVV10": 25.2, "r²SCAN": 26.2, "PBEsol": 26.3, "LDA": 23.6}, {"member": "ZrO2", "r²SCAN+rVV10": 31.0, "r²SCAN": 32.1, "PBEsol": 31.9, "LDA": 29.5}], "agreement": {"margin": 0.3, "all methods": {"on_each_member's_sign": {"agree": 3, "disagree": 0}, "on_each_pair's_order": {"agree": 3, "disagree": 0}}, "r²SCAN against r²SCAN+rVV10": {"on_each_member's_sign": {"agree": 3, "disagree": 0}, "on_each_pair's_order": {"agree": 3, "disagree": 0}, "mean_difference": 1.0, "mean_absolute_difference_as_percent_of_the_mean_size": 3.6, "mean_absolute_difference_in_changes_between_members_as_percent_of_their_mean_size": 3.4}, "PBEsol against r²SCAN+rVV10": {"on_each_member's_sign": {"agree": 3, "disagree": 0}, "on_each_pair's_order": {"agree": 3, "disagree": 0}, "mean_difference": 0.967, "mean_absolute_difference_as_percent_of_the_mean_size": 3.4, "mean_absolute_difference_in_changes_between_members_as_percent_of_their_mean_size": 3.4}, "LDA against r²SCAN+rVV10": {"on_each_member's_sign": {"agree": 3, "disagree": 0}, "on_each_pair's_order": {"agree": 3, "disagree": 0}, "mean_difference": -1.6, "mean_absolute_difference_as_percent_of_the_mean_size": 5.7, "mean_absolute_difference_in_changes_between_members_as_percent_of_their_mean_size": 3.4}}}, {"quantity": "the polar phase's e33, in C/m²", "methods_and_checks": ["DFT, for one domain at 0 K, from structures that the learned potential PET-MAD proposed. Each functional has its own relaxations. Signs are for an axis along the polarisation, as counted from the fluorite structure. This quantity wasn't checked against measurements in HfO2 or ZrO2."], "members": [{"member": "Hf0.5Zr0.5O2", "r²SCAN+rVV10": -2.2, "r²SCAN": -1.96, "PBEsol": -2.11, "LDA": -2.16}, {"member": "HfO2", "r²SCAN+rVV10": -2.07, "r²SCAN": -1.93, "PBEsol": -2.01, "LDA": -1.92}, {"member": "ZrO2", "r²SCAN+rVV10": -2.24, "r²SCAN": -1.95, "PBEsol": -2.15, "LDA": -2.49}], "agreement": {"margin": 0.015, "all methods": {"on_each_member's_sign": {"agree": 3, "disagree": 0}, "on_each_pair's_order": {"agree": 2, "disagree": 0, "too_close_to_tell": 1}}, "r²SCAN against r²SCAN+rVV10": {"on_each_member's_sign": {"agree": 3, "disagree": 0}, "on_each_pair's_order": {"agree": 2, "disagree": 0, "too_close_to_tell": 1}, "mean_difference": 0.223, "mean_absolute_difference_as_percent_of_the_mean_size": 10.3, "mean_absolute_difference_in_changes_between_members_as_percent_of_their_mean_size": 88.2}, "PBEsol against r²SCAN+rVV10": {"on_each_member's_sign": {"agree": 3, "disagree": 0}, "on_each_pair's_order": {"agree": 3, "disagree": 0}, "mean_difference": 0.08, "mean_absolute_difference_as_percent_of_the_mean_size": 3.7, "mean_absolute_difference_in_changes_between_members_as_percent_of_their_mean_size": 17.6}, "LDA against r²SCAN+rVV10": {"on_each_member's_sign": {"agree": 3, "disagree": 0}, "on_each_pair's_order": {"agree": 3, "disagree": 0}, "mean_difference": -0.02, "mean_absolute_difference_as_percent_of_the_mean_size": 6.8, "mean_absolute_difference_in_changes_between_members_as_percent_of_their_mean_size": 235.3}}}, {"quantity": "the polar phase's d33 with its plane clamped, in pm/V", "methods_and_checks": ["DFT, for one domain at 0 K, from structures that the learned potential PET-MAD proposed. Each functional has its own relaxations. Signs are for an axis along the polarisation, as counted from the fluorite structure. This quantity wasn't checked against measurements in HfO2 or ZrO2."], "members": [{"member": "Hf0.5Zr0.5O2", "r²SCAN+rVV10": -6.14, "r²SCAN": -5.36, "PBEsol": -6.17, "LDA": -6.01}, {"member": "HfO2", "r²SCAN+rVV10": -5.59, "r²SCAN": -5.19, "PBEsol": -5.7, "LDA": -5.12}, {"member": "ZrO2", "r²SCAN+rVV10": -6.46, "r²SCAN": -5.49, "PBEsol": -6.48, "LDA": -7.39}], "agreement": {"margin": 0.05, "all methods": {"on_each_member's_sign": {"agree": 3, "disagree": 0}, "on_each_pair's_order": {"agree": 3, "disagree": 0}}, "r²SCAN against r²SCAN+rVV10": {"on_each_member's_sign": {"agree": 3, "disagree": 0}, "on_each_pair's_order": {"agree": 3, "disagree": 0}, "mean_difference": 0.717, "mean_absolute_difference_as_percent_of_the_mean_size": 11.8, "mean_absolute_difference_in_changes_between_members_as_percent_of_their_mean_size": 65.5}, "PBEsol against r²SCAN+rVV10": {"on_each_member's_sign": {"agree": 3, "disagree": 0}, "on_each_pair's_order": {"agree": 3, "disagree": 0}, "mean_difference": -0.0533, "mean_absolute_difference_as_percent_of_the_mean_size": 0.9, "mean_absolute_difference_in_changes_between_members_as_percent_of_their_mean_size": 10.3}, "LDA against r²SCAN+rVV10": {"on_each_member's_sign": {"agree": 3, "disagree": 0}, "on_each_pair's_order": {"agree": 3, "disagree": 0}, "mean_difference": -0.11, "mean_absolute_difference_as_percent_of_the_mean_size": 8.4, "mean_absolute_difference_in_changes_between_members_as_percent_of_their_mean_size": 160.9}}}, {"quantity": "the tetragonal phase's static permittivity normal to the film, with its fourfold axis in the film's plane", "methods_and_checks": ["DFT, for one domain at 0 K, from structures that the learned potential PET-MAD proposed. Each functional has its own relaxations. Against measurements, the static permittivity of stress-free cells in r²SCAN+rVV10 had errors of −31 to +145% (8 values) in HfO2 and its alloys and −11 to +27% (6 values) in ZrO2 and its alloys."], "members": [{"member": "Hf0.5Zr0.5O2", "note": "In every method the tetragonal cell has distorted with the cell's own period, and only 43 to 53% of the Hf and Zr that could have eight bonds keep them. That can halve its permittivity.", "r²SCAN+rVV10": 43.9, "LDA": 42.2}, {"member": "ZrO2", "note": "In r²SCAN+rVV10 the tetragonal cell has distorted with the cell's own period, and only 67% of the Hf and Zr that could have eight bonds keep them. That can halve its permittivity.", "r²SCAN+rVV10": 58.0, "LDA": 56.5}], "agreement": {"margin": 0.6, "LDA against r²SCAN+rVV10": {"on_each_member's_sign": {"agree": 2, "disagree": 0}, "on_each_pair's_order": {"agree": 1, "disagree": 0}, "mean_difference": -1.6, "mean_absolute_difference_as_percent_of_the_mean_size": 3.1, "mean_absolute_difference_in_changes_between_members_as_percent_of_their_mean_size": 1.4}}}, {"quantity": "the monoclinic phase's static permittivity normal to the film, with its long axis (when stress-free) along the film's normal and its twofold axis in the film's plane", "methods_and_checks": ["DFT, for one domain at 0 K, from structures that the learned potential PET-MAD proposed. Each functional has its own relaxations. Against measurements, the static permittivity of stress-free cells in r²SCAN+rVV10 had errors of −31 to +145% (8 values) in HfO2 and its alloys and −11 to +27% (6 values) in ZrO2 and its alloys."], "members": [{"member": "Hf0.5Zr0.5O2", "r²SCAN+rVV10": 16.6, "r²SCAN": 17.2, "PBEsol": 17.3, "LDA": 16.3}, {"member": "HfO2", "r²SCAN+rVV10": 15.7, "r²SCAN": 16.2, "PBEsol": 16.4, "LDA": 15.5}, {"member": "ZrO2", "r²SCAN+rVV10": 17.7, "r²SCAN": 18.3, "PBEsol": 18.3, "LDA": 17.1}], "agreement": {"margin": 0.2, "all methods": {"on_each_member's_sign": {"agree": 3, "disagree": 0}, "on_each_pair's_order": {"agree": 3, "disagree": 0}}, "r²SCAN against r²SCAN+rVV10": {"on_each_member's_sign": {"agree": 3, "disagree": 0}, "on_each_pair's_order": {"agree": 3, "disagree": 0}, "mean_difference": 0.567, "mean_absolute_difference_as_percent_of_the_mean_size": 3.4, "mean_absolute_difference_in_changes_between_members_as_percent_of_their_mean_size": 5.0}, "PBEsol against r²SCAN+rVV10": {"on_each_member's_sign": {"agree": 3, "disagree": 0}, "on_each_pair's_order": {"agree": 3, "disagree": 0}, "mean_difference": 0.667, "mean_absolute_difference_as_percent_of_the_mean_size": 4.0, "mean_absolute_difference_in_changes_between_members_as_percent_of_their_mean_size": 5.0}, "LDA against r²SCAN+rVV10": {"on_each_member's_sign": {"agree": 3, "disagree": 0}, "on_each_pair's_order": {"agree": 3, "disagree": 0}, "mean_difference": -0.367, "mean_absolute_difference_as_percent_of_the_mean_size": 2.2, "mean_absolute_difference_in_changes_between_members_as_percent_of_their_mean_size": 20.0}}}]}